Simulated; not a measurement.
{"formula": "Cu2CdSiSeS3", "space_group": "Cm", "property": "point defect", "of": {"defect": "P on Si's site"}, "method": {"name": "r²SCAN supercell at one k-point, searched from several starting structures in PBEsol, corrected for its size, and set against HSE06's band edges", "program": "VASP 6.6.1, with our DFT code for the band edges and the permittivity, and pydefect 0.10.1 for the correction"}, "notes": ["Charges from +1 to −3 were calculated, in a supercell of 48 atoms whose images lie 10.1 Å apart. There, at one mean-value k-point, away from Γ, VASP relaxed 19 defect structures with PBEsol, and then, with r²SCAN, the best at each charge that the defect held. A relaxation stops, often at its first step in the second functional, once it is predicted to gain under 4 meV more in the first or 8 meV in the second, and that gain is counted. One that runs out of steps may have up to 50 meV left. The size correction (after Kumagai and Oba) uses a static permittivity of 9.2 to 10.3 by axis.", "The remaining notes are on the crystal's structure and ground state.", "r²SCAN puts Cu's and Ag's filled d levels too high, so such a compound's gap is typically 0.6 to 1.1 eV too narrow, and can close."], "caution": "Some of these results are doubtful; see the notes after them.", "structure": {"cell": {"a": 7.823, "b": 7.805, "c": 6.473, "beta": 126.49}, "sites": [["Cu", "4b", 0, 0.2357, 0], ["Cd", "2a", 0.4908, 0, 0.4784], ["Si", "2a", 0.9813, 0, 0.4806], ["Se", "2a", 0.3443, 0, 0.7537], ["S", "2a", 0.8945, 0, 0.7394], ["S", "4b", 0.3595, 0.2823, 0.2265]], "relaxed_in": "r²SCAN", "starting_structure": "a calculated one from the Open Quantum Materials Database"}, "values": {"host_band_gap_eV": 2.09, "stable_charges": [1, 0, -1], "transition_levels": [{"charges": "+1/0", "above_valence_band_eV": 1.59, "below_conduction_band_eV": 0.49}, {"charges": "0/-1", "above_valence_band_eV": 1.68, "below_conduction_band_eV": 0.41}], "formation_energy_with_fermi_level_at_valence_band_top_eV": {"+1": 1.11, "0": 2.7, "-1": 4.38, "-2": 6.86}, "formation_energy_with_fermi_level_in_mid_gap_eV": 2.15, "growth_for_these_energies": {"favours_the_defect": "most", "chemical_potentials_from_elements_at_0_K_eV": {"P": -0.35, "Si": -0.28}, "in_equilibrium_with": ["the phases into which the crystal would decompose, in its place", "solid Cu₄Si from our own calculations", "solid SiS₂ from the Materials Project", "solid Cu₅Si₂S₇ (structure by analogy)", "solid CuSi₂P₃ from Alexandria"]}, "unpaired_electrons": {"+1": 0, "0": 1, "-1": 0}, "capture_of_a_carrier": {"charge_before": 0, "captures": "hole", "zero_phonon_line_eV": 1.59, "relaxation_energy_eV": 0.45, "mean_phonon_energy_meV": 26, "huang_rhys_factor": 17.1, "classical_barrier_to_nonradiative_capture_eV": 0.74, "emission_peak_if_radiative_eV": 1.15, "emission_width_at_300_K_eV": 0.37}}, "ground_state": {"method": "r²SCAN", "program": "our DFT code", "energy_above_hull_meV_per_atom": 14, "magnetic_order": "none"}, "notes_on_the_results": {"notes": ["Aligned by the mean electrostatic potential, HSE06's valence-band top lies 0.71 eV below r²SCAN's, and its conduction-band bottom 0.13 eV above r²SCAN's, whose gap is 1.25 eV with the supercell's settings. Unless it is said below, a deep level stays put while those edges move, so its depth changes by that edge's shift.", "At a charge of +1, it has 3 S at 2.12 Å and 1 Se at 2.26 Å, where Si had 3 S at 2.15 Å and 1 Se at 2.28 Å. At a charge of 0, with one unpaired electron and 66% of the atoms' spin on three S and one P, it has 3 S at 2.19 to 2.31 Å and 1 Se at 2.33 Å, where Si had 3 S at 2.15 Å and 1 Se at 2.28 Å. At a charge of −1, it has 3 S at 2.25 to 2.53 Å and 1 Se at 2.40 Å, where Si had 3 S at 2.15 Å and 1 Se at 2.28 Å, and lies 0.4 Å off the site.", "These energies put the crystal 14 meV per atom above its competing phases of other formulas, which is within the functional's error, so it is taken as level with them, which narrows the chemical potentials' range or fixes them.", "At a charge of 0 the defect can capture a hole from the valence-band top, which frees 1.59 eV. The atoms then move, by 3.3 amu^½ Å in mass-weighted distance, and give 0.45 eV to phonons, so the emission peaks at 1.15 eV. Of that relaxation, 0.05 eV is the correction for the cell's size, mostly for the ions' polarisation beyond it. The motion and its forces are only those within the cell. By the forces that set off that motion, the phonons' mean energy is 26 meV, and so the Huang–Rhys factor is 17. That makes the band 0.25 eV wide at half its height in the cold, and 0.37 eV at 300 K. The two states' parabolas cross 0.74 eV up, which is the classical barrier to capture without light. Any error in HSE06's gap passes into these energies. Stiff modes rule the phonons' mean energy, so the Huang–Rhys factor is a lower bound. In our tests in GaN, this method's emission peaks were 0.15 to 0.9 eV too low.", "These further numbers aren't settled. At a charge of 0 the search for a trapped electron found one that is bound by 0.63 eV, but only 18% of it lies on its leading atom. The distortion that traps the electron costs 0.46 eV, so that its light would peak at 0.99 eV.", "With the Fermi level at the valence-band top, the formation energy is 9.67 eV at a charge of −3. By these runs that charge is never stable, and in a larger cell the defect may not keep it.", "The charge 0 is stable by only 0.04 eV, which is within this method's error, so it may not be stable at all. Only the nearest neighbours are listed, so longer bonds may be left out."], "on_the_method": {"known_error": "Twenty donors' levels were 0.15 eV from measured ones on average, but the seven deeper than 0.1 eV were 0.4 off and the worst 1.4; formation energies were 0.5 eV off for Schottky and Frenkel pairs, nearly all in halides, and a like calculation of neutral oxygen vacancies was 0.8 eV off."}}, "run_times": {"this_property": ["Our DFT code, r²SCAN single point (8 atoms, 60 k-points): 7 s on 4 vCPUs (AMD EPYC 9R45).", "Our DFT code, HSE06 single point with band energies (8 atoms, 100 k-points, bands at 3 k-points): 95 s on 16 vCPUs (AMD EPYC).", "Our DFT code, r²SCAN single point with band energies (8 atoms, 128 k-points, bands at 4 k-points): 14 s on 4 vCPUs (AMD EPYC).", "Our DFT code, r²SCAN DFPT Γ-point phonons, permittivity and Born charges with their ground state (8 atoms, 128 k-points, further k-points of its own for the field's response): 3.9 min on 16 vCPUs (Intel Xeon).", "pydefect, finite-size charge corrections, 25 runs: 1 to 3 s each on 4 vCPUs, summing to 57 s.", "Its runs, timed or not, include those on the perfect crystal, and any on an element, but not those behind its hull of competing phases."]}}